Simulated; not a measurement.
{"formula": "Cd2FeGeO4", "space_group": "P1", "property": "Bader charges", "method": {"name": "r²SCAN+U (U = 2.5 eV on Fe), with Bader's analysis of the density", "program": "our DFT code", "known_error": "In our tests on over 100 crystals, our DFT code's and VASP's mean charges of an element differed by 0.01 e in the median, and by about 0.3 e at most, in perchlorates, where our DFT code's match a calculation with all the electrons."}, "notes": ["Sites are numbered by element in the order of the structure's list, and are given only where an element's atoms differ by 0.05 e or more.", "A Bader charge is not an oxidation state: in a salt it's usually smaller, and in an alloy it also counts how the atoms share the space.", "Our own script averages the atoms' charges, and gives any maximum of the density on a bond between two like atoms of a non-metal or metalloid to those atoms.", "The remaining notes are on the crystal's structure and ground state.", "In our tests on oxides, the gap in r²SCAN with a U missed measured ones by 0.5 eV on average, and was about as often too wide as too narrow.", "r²SCAN+U can choose the wrong magnetic order, or give one to a crystal that really has none."], "values": {"mean_charges_e": {"Cd": 0.77, "Fe": 1.35, "Ge": 2.39, "O": -1.32}, "charges_of_unlike_sites_e": {"Cd1": 0.64, "Cd2": 0.9}, "mean_basin_volumes_Å3": {"Cd": 18.5, "Fe": 11.1, "Ge": 7.8, "O": 13.5}}, "structure": {"cell": {"a": 5.121, "b": 5.21, "c": 5.386, "alpha": 64.24, "beta": 65.43, "gamma": 61.68}, "sites": [["Cd", "1a", 0, 0, 0], ["Cd", "1a", 0.213, 0.2182, 0.2254], ["Fe", "1a", 0.8024, 0.6492, 0.8142], ["Ge", "1a", 0.5069, 0.4673, 0.5311], ["O", "1a", 0.1727, 0.4789, 0.4968], ["O", "1a", 0.4034, 0.6246, 0.8064], ["O", "1a", 0.6597, 0.7136, 0.2064], ["O", "1a", 0.7823, 0.1005, 0.6288]], "relaxed_in": "r²SCAN+U (U = 2.5 eV on Fe)", "starting_structure": "a calculated one from the Alexandria database"}, "ground_state": {"method": "r²SCAN+U", "program": "our DFT code", "energy_above_hull_meV_per_atom": 158, "magnetic_order": "antiferromagnetic"}, "run_times": {"this_property": ["Our DFT code, r²SCAN+U single point with Bader charges (16 atoms, 196 k-points, spin-polarised): 93 s on 16 vCPUs (Intel Xeon)."]}}